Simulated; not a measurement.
{"subject": "Diffusion of S in place of Si, with one Si vacancy, along the (103)[010] symmetric tilt boundary of MoSi2 (C11b)", "series": ["Vacancies, alone or with a guest, diffusing along the (103)[010] symmetric tilt boundary of MoSi2 (C11b), in which the moving element changes", "Diffusion of S in place of Si, with one Si vacancy, along grain boundaries of MoSi2 (C11b), in which the boundary changes"], "method": "Plane-wave PAW r²SCAN, at a cutoff of 450 eV, with no spin–orbit coupling, zero-point energy, tunnelling or entropy. The periodic cell has 180 sites and one defect, 10.1 Å from its images. Its size is fixed, as are the atoms at its second boundary, 12.1 Å away. The perfect crystal's cell has 81 sites, and meshes that are about as dense. The perfect crystal's lowest form was also relaxed in r²SCAN in a cell of 432 sites. That changes its lowest energy by -0.21 eV in r²SCAN, -0.15 eV in PBEsol and -0.17 eV in RPBE, and the segregation energies count from there. The perfect crystal's barriers are still the smaller cell's. A learned potential proposed the defect's forms and the hops between them, some of several atoms at once, within about 4.5 Å of the boundary. An optimiser of ours then relaxed on r²SCAN's forces the forms that might be lowest, and the forms and saddles of the lowest routes, aiming at 0.03 eV/Å, on 4 k-points and with a Gaussian smearing of 0.25 eV. Those runs had no spin. It passed by those of the host's hops that the potential, corrected by the case's DFT results, put about 0.3 eV or more under their route's top. Hops in which atoms pass from site to site in a ring round the cell, or that take an antisite about half its width from the rest of the defect, were left out. Each relaxed hop was traced from end to end, in steps that move no atom by more than about 1 Å, so a short one may have no points but its ends and its top. No frequencies were calculated. Each energy is a single point on 24 k-points, with a search for lower electronic states, extrapolated from a smearing of 0.15 eV. There the program solves a few k-points and interpolates to the rest, and the search's trials take a coarser mesh. The other methods are such single points on r²SCAN's deciding structures, on 24 k-points, scaled to their own volume of MoSi2: PBEsol (300 eV, lengths × 0.9978) and RPBE (300 eV, lengths × 1.0101). Lengths, charges and moments are r²SCAN's. A route is a chain of hops that carries S on without end, at least partly along the named direction, and its migration barrier is its highest point over that defect's lowest form. A guest and its vacancy or extra atom travel together, within about half the cell's width, so routes on which they part are left out. Of the host's atoms only Si was sent from site to site, so forms and routes with antisites weren't sought, though any that turned up count. They could raise or lower the barrier. Each migration barrier counts from the lowest state in its own cell, so where the boundary binds the mover it can have a higher one than the crystal and still carry more.", "known_errors": "In random cases without a gap, a second search, twice as hard and on another potential, changed the easiest direction's value by 0.03 eV on average (2% of the mean value), and by over 0.1 eV in 4 of 32, and the other direction's by 0.02 eV on average (1% of the mean value), and by over 0.1 eV in 3 of 32. In tests, mostly of metals' grain boundaries, a new search in a cell of about twice the area changed the easiest direction's value by 0.15 eV on average (8% of the mean value), and by over 0.1 eV in 7 of 12, and the other direction's by 0.13 eV on average (6% of the mean value), and by over 0.1 eV in 3 of 11. One ordered boundary or interface at 0 K isn't a real one, which is more disordered and has many routes. In MoSi2 and WSi2 a defect's energy can converge slowly with the cell's size. So a weak binding's sign may differ at a lower coverage. ", "lab_check": "Too few measurements could be compared to pass or fail our migration barriers in conducting compounds. The mean error of r²SCAN was 1.56 eV for 3 loosely measured activation energies of guests in films of TiN (205% of their size, with all of ours too high). Such measurements disagree widely, and a film may have open gaps between its grains.", "clean_boundary": {"method": "r²SCAN", "crystal": "C11b", "disorientation_deg": 78.4, "energy_J_m2": 0.788, "excess_volume_A": -0.0, "work_of_separation_J_m2": 4.03, "roomiest_hole_radius_A": 1.75, "roomiest_hole_radius_in_the_bulk_A": 1.73, "repeat_in_coincidence_cells": 1, "found_by": "A search of 3,470 trials on interatomic potentials, ranked by the learned PET-MAD, varied the grains' slide, the boundary's number of atoms and its repeat, at the crystal's composition. r²SCAN relaxed the lowest candidates, and this is the lowest of those that ended soundly, or the simplest that ties with it."}, "in_the_perfect_crystal": [{"defect": "S in place of Si, with one Si vacancy", "searched": {"PET-MAD": {"starts": 42, "forms": 12, "paths": 19}, "r²SCAN": {"forms": 3, "paths": 2, "further_tops_looked_at": 1}}, "forms": [{"form": "A", "S": {"neighbours_A": {"Mo": [2.46, 2.46, 2.47, 2.47]}, "next_atom_beyond_those_A": 2.86, "Voronoi_volume_A3": 15.5, "from_the_nearest_Si_site_A": 0.34, "Bader_charge_e": -0.9}, "emptiest_Si_site_before_it_was_emptied": {"neighbours_A": {"Si": [2.58, 2.63, 2.63, 2.63, 2.63, 3.2, 3.2, 3.2, 3.2], "Mo": [2.6, 2.6, 2.6, 2.6, 2.62]}, "next_atom_beyond_those_A": 4.11, "Voronoi_volume_A3": 13.4}, "nearest_atom_to_that_site_now_A": 2.23, "S_to_that_A": 2.23, "over_the_lowest_form_eV": {"r²SCAN": 0.0}}, {"form": "B", "S": {"neighbours_A": {"Mo": [2.45, 2.56, 2.56, 2.63, 2.71], "Si": [2.66, 2.67, 2.67, 2.82, 3.07, 3.07]}, "next_atom_beyond_those_A": 3.33, "Voronoi_volume_A3": 15.0, "from_the_nearest_Si_site_A": 0.15, "Bader_charge_e": -0.87}, "emptiest_Si_site_before_it_was_emptied": {"neighbours_A": {"Si": [2.58, 2.63, 2.63, 2.63, 2.63, 3.2, 3.2, 3.2, 3.2], "Mo": [2.6, 2.6, 2.6, 2.6, 2.62]}, "next_atom_beyond_those_A": 4.11, "Voronoi_volume_A3": 13.4}, "nearest_atom_to_that_site_now_A": 2.43, "S_to_that_A": 2.5, "over_the_lowest_form_eV": {"r²SCAN": 0.4}}, {"form": "C", "S": {"neighbours_A": {"Mo": [2.51, 2.51, 2.55, 2.55, 2.68], "Si": [2.6, 2.69, 2.69, 2.76, 2.76]}, "next_atom_beyond_those_A": 3.22, "Voronoi_volume_A3": 13.7, "from_the_nearest_Si_site_A": 0.09, "Bader_charge_e": -0.92}, "emptiest_Si_site_before_it_was_emptied": {"neighbours_A": {"Si": [2.58, 2.63, 2.63, 2.63, 2.63, 3.2, 3.2, 3.2, 3.2], "Mo": [2.6, 2.6, 2.6, 2.6, 2.62]}, "next_atom_beyond_those_A": 4.11, "Voronoi_volume_A3": 13.4}, "nearest_atom_to_that_site_now_A": 2.45, "S_to_that_A": 3.15, "over_the_lowest_form_eV": {"r²SCAN": 0.49}}], "main_hops": [{"hop": 1, "between_forms": ["B", "B"], "atoms_that_move_A": [["S", 2.37]], "S_at_the_top": {"neighbours_A": {"Mo": [2.32, 2.37, 2.62], "Si": [2.38, 2.49]}, "next_atom_beyond_those_A": 2.94, "Voronoi_volume_A3": 16.4, "Bader_charge_e": -0.92}, "top_over_its_two_ends_eV": {"r²SCAN": [0.71, 0.71]}, "top_over_the_lowest_form_eV": {"r²SCAN": 1.1}}, {"hop": 2, "between_forms": ["B", "C"], "atoms_that_move_A": [["Si", 2.46]], "Si_at_the_top": {"neighbours_A": {"Si": [2.36, 2.39], "Mo": [2.38, 2.39]}, "next_atom_beyond_those_A": 2.88, "Voronoi_volume_A3": 16.5, "Bader_charge_e": 0.03}, "top_over_its_two_ends_eV": {"r²SCAN": [0.75, 0.66]}, "top_over_the_lowest_form_eV": {"r²SCAN": 1.15}}], "lowest_route_in_any_direction": {"hops_in_a_repeat": 10, "repeat_A": 4.53, "highest_hop": 2, "migration_barrier_eV": {"r²SCAN": 1.15, "PBEsol": 1.12, "RPBE": 1.05}}}], "at_the_boundary": [{"defect": "S in place of Si, with one Si vacancy", "searched": {"PET-MAD": {"starts": 174, "forms": 158, "paths": 412}, "r²SCAN": {"forms": 42, "paths": 42, "further_tops_looked_at": 26}}, "forms": [{"form": "A", "S": {"height_A": 1.78, "neighbours_A": {"Mo": [2.46, 2.47, 2.47, 2.47]}, "next_atom_beyond_those_A": 2.83, "Voronoi_volume_A3": 15.4, "from_the_nearest_Si_site_A": 0.32, "Bader_charge_e": -0.9}, "emptiest_Si_site_before_it_was_emptied": {"height_A": 0.0, "neighbours_A": {"Si": [2.57, 2.57, 2.69, 2.69, 3.2, 3.2, 3.24, 3.24], "Mo": [2.57, 2.57, 2.58, 2.58, 2.66, 2.66]}, "next_atom_beyond_those_A": 4.03, "Voronoi_volume_A3": 13.4}, "nearest_atom_to_that_site_now_A": 2.24, "S_to_that_A": 2.24, "over_the_lowest_form_eV": {"r²SCAN": 0.0}}, {"form": "B", "S": {"height_A": 0.11, "neighbours_A": {"Mo": [2.47, 2.53, 2.61, 2.72], "Si": [2.62, 2.71, 2.74, 2.8, 2.86, 3.03, 3.06]}, "next_atom_beyond_those_A": 3.21, "Voronoi_volume_A3": 15.3, "from_the_nearest_Si_site_A": 0.16, "Bader_charge_e": -0.87}, "emptiest_Si_site_before_it_was_emptied": {"height_A": 2.02, "neighbours_A": {"Si": [2.58, 2.59, 2.62, 2.63, 2.63, 3.2, 3.2, 3.2, 3.24], "Mo": [2.59, 2.61, 2.61, 2.61, 2.63]}, "next_atom_beyond_those_A": 4.04, "Voronoi_volume_A3": 13.3}, "nearest_atom_to_that_site_now_A": 2.45, "S_to_that_A": 2.48, "over_the_lowest_form_eV": {"r²SCAN": 0.91}}, {"form": "C", "S": {"height_A": 1.97, "neighbours_A": {"Mo": [2.51, 2.54, 2.58, 2.62, 2.67], "Si": [2.66, 2.67, 2.67, 2.77]}, "next_atom_beyond_those_A": 3.11, "Voronoi_volume_A3": 15.0, "from_the_nearest_Si_site_A": 0.15, "Bader_charge_e": -0.86}, "emptiest_Si_site_before_it_was_emptied": {"height_A": 0.0, "neighbours_A": {"Mo": [2.58, 2.58, 2.64, 2.64], "Si": [2.58, 2.58, 2.63, 2.63, 2.69, 2.69, 3.17, 3.17, 3.2, 3.2]}, "next_atom_beyond_those_A": 4.03, "Voronoi_volume_A3": 13.5}, "nearest_atom_to_that_site_now_A": 2.49, "S_to_that_A": 2.5, "over_the_lowest_form_eV": {"r²SCAN": 0.97}}, {"form": "D", "S": {"height_A": 4.12, "neighbours_A": {"Mo": [2.46, 2.56, 2.57, 2.66, 2.69], "Si": [2.66, 2.66, 2.67, 2.79]}, "next_atom_beyond_those_A": 3.07, "Voronoi_volume_A3": 15.0, "from_the_nearest_Si_site_A": 0.12, "Bader_charge_e": -0.87}, "emptiest_Si_site_before_it_was_emptied": {"height_A": 4.03, "neighbours_A": {"Mo": [2.59, 2.6, 2.6, 2.62, 2.62], "Si": [2.59, 2.63, 2.63, 2.63, 2.63, 3.19, 3.2, 3.2, 3.2]}, "next_atom_beyond_those_A": 4.11, "Voronoi_volume_A3": 13.4}, "nearest_atom_to_that_site_now_A": 2.45, "S_to_that_A": 2.54, "over_the_lowest_form_eV": {"r²SCAN": 1.58}}, {"form": "E", "S": {"height_A": 2.1, "neighbours_A": {"Mo": [2.51, 2.51, 2.54, 2.54, 2.63], "Si": [2.6, 2.72, 2.73, 2.74, 2.74, 3.19, 3.19, 3.21, 3.26]}, "next_atom_beyond_those_A": 4.05, "Voronoi_volume_A3": 13.5, "from_the_nearest_Si_site_A": 0.08, "Bader_charge_e": -0.87}, "emptiest_Si_site_before_it_was_emptied": {"height_A": 2.02, "neighbours_A": {"Si": [2.58, 2.59, 2.62, 2.63, 2.63, 3.2, 3.2, 3.2, 3.24], "Mo": [2.59, 2.61, 2.61, 2.61, 2.63]}, "next_atom_beyond_those_A": 4.04, "Voronoi_volume_A3": 13.3}, "nearest_atom_to_that_site_now_A": 2.38, "S_to_that_A": 4.12, "over_the_lowest_form_eV": {"r²SCAN": 1.7}}, {"form": "F", "S": {"height_A": 1.28, "neighbours_A": {"Si": [2.31, 2.34], "Mo": [2.39, 2.43, 2.71, 2.73]}, "next_atom_beyond_those_A": 3.12, "Voronoi_volume_A3": 16.4, "from_the_nearest_Si_site_A": 1.44, "Bader_charge_e": -1.13}, "emptiest_Si_site_before_it_was_emptied": {"height_A": 2.02, "neighbours_A": {"Si": [2.58, 2.59, 2.62, 2.63, 2.63, 3.2, 3.2, 3.2, 3.24], "Mo": [2.59, 2.61, 2.61, 2.61, 2.63]}, "next_atom_beyond_those_A": 4.04, "Voronoi_volume_A3": 13.3}, "nearest_atom_to_that_site_now_A": 1.5, "S_to_that_A": 1.5, "over_the_lowest_form_eV": {"r²SCAN": 1.73}}, {"form": "G", "S": {"height_A": 3.76, "neighbours_A": {"Si": [2.32, 2.34], "Mo": [2.39, 2.42, 2.68, 2.73]}, "next_atom_beyond_those_A": 3.09, "Voronoi_volume_A3": 16.3, "from_the_nearest_Si_site_A": 1.4, "Bader_charge_e": -1.11}, "emptiest_Si_site_before_it_was_emptied": {"height_A": 4.03, "neighbours_A": {"Mo": [2.59, 2.6, 2.6, 2.62, 2.62], "Si": [2.59, 2.63, 2.63, 2.63, 2.63, 3.19, 3.2, 3.2, 3.2]}, "next_atom_beyond_those_A": 4.11, "Voronoi_volume_A3": 13.4}, "nearest_atom_to_that_site_now_A": 1.46, "S_to_that_A": 1.46, "over_the_lowest_form_eV": {"r²SCAN": 2.43}}], "main_hops": [{"hop": 1, "between_forms": ["F", "B"], "atoms_that_move_A": [["S", 1.29]], "S_at_the_top": {"height_A": 0.88, "neighbours_A": {"Mo": [2.31, 2.43, 2.55], "Si": [2.38, 2.44]}, "next_atom_beyond_those_A": 3.04, "Voronoi_volume_A3": 16.4, "Bader_charge_e": -0.96}, "top_over_its_two_ends_eV": {"r²SCAN": [0.14, 0.97]}, "top_over_the_lowest_form_eV": {"r²SCAN": 1.87}}, {"hop": 2, "between_forms": ["one that isn't listed", "E"], "atoms_that_move_A": [["Si", 2.31]], "Si_at_the_top": {"height_A": 0.61, "neighbours_A": {"Mo": [2.39, 2.45, 2.63], "Si": [2.39, 2.59, 2.85, 2.91], "S": [2.98]}, "next_atom_beyond_those_A": 3.16, "Voronoi_volume_A3": 16.0, "Bader_charge_e": 0.02}, "top_over_the_lowest_form_eV": {"r²SCAN": 1.95}}, {"hop": 3, "between_forms": ["C", "E"], "atoms_that_move_A": [["Si", 2.31]], "Si_at_the_top": {"height_A": 0.63, "neighbours_A": {"Mo": [2.39, 2.44, 2.64], "Si": [2.39, 2.58, 2.85, 2.9], "S": [2.99]}, "next_atom_beyond_those_A": 3.18, "Voronoi_volume_A3": 16.0, "Bader_charge_e": 0.02}, "top_over_its_two_ends_eV": {"r²SCAN": [0.98, 0.25]}, "top_over_the_lowest_form_eV": {"r²SCAN": 1.95}}, {"hop": 4, "between_forms": ["one that isn't listed", "one that isn't listed"], "atoms_that_move_A": [["Si", 2.44]], "Si_at_the_top": {"height_A": 3.06, "neighbours_A": {"Si": [2.35, 2.41], "Mo": [2.4, 2.42]}, "next_atom_beyond_those_A": 2.75, "Voronoi_volume_A3": 16.4, "Bader_charge_e": 0.01}, "top_over_the_lowest_form_eV": {"r²SCAN": 2.41}}, {"hop": 5, "between_forms": ["one that isn't listed", "one that isn't listed"], "atoms_that_move_A": [["Si", 2.31]], "Si_at_the_top": {"height_A": 2.99, "neighbours_A": {"Mo": [2.39, 2.42], "Si": [2.55, 2.57, 2.62, 2.65]}, "next_atom_beyond_those_A": 3.11, "Voronoi_volume_A3": 16.5, "Bader_charge_e": 0.03}, "top_over_the_lowest_form_eV": {"r²SCAN": 2.49}}, {"hop": 6, "between_forms": ["G", "D"], "atoms_that_move_A": [["S", 1.33]], "S_at_the_top": {"height_A": 3.85, "neighbours_A": {"Mo": [2.33, 2.4, 2.63], "Si": [2.35, 2.44]}, "next_atom_beyond_those_A": 2.97, "Voronoi_volume_A3": 16.4, "Bader_charge_e": -0.97}, "top_over_its_two_ends_eV": {"r²SCAN": [0.08, 0.94]}, "top_over_the_lowest_form_eV": {"r²SCAN": 2.52}}, {"hop": 7, "between_forms": ["one that isn't listed", "G"], "atoms_that_move_A": [["S", 1.37]], "S_at_the_top": {"height_A": 3.8, "neighbours_A": {"Mo": [2.34, 2.39, 2.58], "Si": [2.37, 2.43]}, "next_atom_beyond_those_A": 2.97, "Voronoi_volume_A3": 16.3, "Bader_charge_e": -0.97}, "top_over_the_lowest_form_eV": {"r²SCAN": 2.52}}], "lowest_route_along_[010]": {"hops_in_a_repeat": 7, "repeat_A": {"[010]": 3.2, "[-301]": 0.0}, "highest_hop": 3, "migration_barrier_eV": {"r²SCAN": 1.95, "PBEsol": 1.75, "RPBE": 1.73}}, "lowest_route_along_[-301]": {"hops_in_a_repeat": 21, "repeat_A": {"[010]": 1.6, "[-301]": 6.19}, "highest_hop": 7, "migration_barrier_eV": {"r²SCAN": 2.52, "PBEsol": 2.39, "RPBE": 2.29}}}], "result": {"in the perfect crystal": {"migration_barrier_eV": {"r²SCAN": 1.15, "PBEsol": 1.12, "RPBE": 1.05}}, "along [010]": {"migration_barrier_eV": {"r²SCAN": 1.95, "PBEsol": 1.75, "RPBE": 1.73}}, "along [-301]": {"migration_barrier_eV": {"r²SCAN": 2.52, "PBEsol": 2.39, "RPBE": 2.29}}, "segregation_energy_eV_negative_if_bound": {"r²SCAN": -1.4, "PBEsol": -1.32, "RPBE": -1.26}, "easiest_top_over_the_lowest_state_in_the_perfect_crystal_eV": {"r²SCAN": 0.55, "PBEsol": 0.43, "RPBE": 0.47}, "easiest_direction_less_the_perfect_crystal_eV": {"r²SCAN": 0.8, "PBEsol": 0.63, "RPBE": 0.68}, "agreement": "The methods agree on the sign. In r²SCAN, PBEsol and RPBE the migration barrier is higher along the boundary. They span 0.17 eV, or 21% of the largest.", "with_the_segregation_energy_counted": {"about": "That difference plus the segregation energy is the change in the activation energy of the flux that this defect carries, while it's dilute and in equilibrium with the perfect crystal. A strongly bound one soon fills its sites, and then gains less. Another defect may carry more.", "easiest_direction_less_the_perfect_crystal_eV": {"r²SCAN": -0.6, "PBEsol": -0.69, "RPBE": -0.58}, "agreement": "The methods agree on the sign. In r²SCAN, PBEsol and RPBE that flux has a lower activation energy along the boundary. They span 0.11 eV, or 16% of the largest."}, "log10_rates": {"about": "The common logarithm of (kT/h) exp(−E/kT), per second, with that migration barrier as E. The prefactor is assumed, and entropies and correlation are left out, so it may be off by a few powers of ten. It's for a defect that is already there.", "at_100_C": {"easiest direction": {"r²SCAN": -13.4, "PBEsol": -10.7, "RPBE": -10.5, "spread": 2.9}, "perfect crystal": {"r²SCAN": -2.6, "PBEsol": -2.2, "RPBE": -1.3, "spread": 1.3}}, "at_400_C": {"easiest direction": {"r²SCAN": -1.5, "PBEsol": 0.0, "RPBE": 0.2, "spread": 1.7}, "perfect crystal": {"r²SCAN": 4.5, "PBEsol": 4.8, "RPBE": 5.3, "spread": 0.8}}}}, "structures": {"of": "S in place of Si, with one Si vacancy, at the boundary, relaxed in r²SCAN", "cell_A": [[8.0044, 6.1925, 0.0], [-8.0044, 6.1925, 0.0], [0.0, 0.0, 24.2458]], "boundary_at_z_A": 12.12, "symbols": "Mo Mo Mo Mo Mo Si Si Si Si Si Si Si Si Si Si Mo Mo Mo Mo Mo Mo Mo Mo Mo Mo Mo Mo Mo Mo Mo Mo Mo Mo Mo Mo Mo Mo Mo Mo Mo Mo Mo Mo Mo Mo Mo Mo Mo Mo Mo Mo Mo Mo Mo Mo Mo Mo Mo Mo Mo Mo Mo Mo Mo Mo Mo Mo Mo Mo Mo Si Si Si Si Si Si Si Si Si Si Si Si Si Si Si Si Si Si Si Si Si Si Si Si Si Si Si Si Si Si Si Si Si Si Si Si Si Si Si Si Si Si Si Si Si Si Si Si Si Si Si Si Si Si Si Si Si Si Si Si Si Si Si Si Si Si Si Si Si Si Si Si Si Si Si Si Si Si Si Si Si Si Si Si Si Si Si Si Si Si Si Si Si Si Si Si Si Si Si Si Si Si Si Si Si Si Si Si S", "lowest_form_A": [[-2.4, 10.54, 0.0], [0.8, 10.54, 0.0], [2.4, 4.34, 0.0], [4.0, 10.54, 0.0], [7.2, 10.54, 0.0], [-2.4, 6.36, 0.0], [-4.0, 8.53, 0.0], [0.8, 6.36, 0.0], [-0.8, 8.53, 0.0], [2.4, 0.17, 0.0], [0.8, 2.33, 0.0], [4.0, 6.36, 0.0], [2.4, 8.53, 0.0], [7.2, 6.36, 0.0], [5.6, 8.53, 0.0], [-2.37, 8.06, 2.02], [-0.78, 11.77, 4.04], [-3.99, 9.29, 6.06], [-3.99, 6.82, 8.1], [-2.38, 10.52, 10.06], [-2.4, 8.02, 12.1], [-2.37, 10.55, 14.17], [-4.01, 6.83, 16.15], [-0.81, 9.3, 18.18], [-0.82, 11.78, 20.21], [-2.43, 8.06, 22.23], [0.83, 8.06, 2.02], [2.42, 11.77, 4.04], [-0.78, 9.29, 6.06], [-0.79, 6.8, 8.09], [0.8, 10.53, 10.12], [0.8, 8.05, 12.12], [0.8, 10.53, 14.13], [-0.81, 6.81, 16.16], [2.39, 9.3, 18.18], [2.39, 11.78, 20.2], [0.77, 8.06, 22.22], [2.43, 1.86, 2.02], [4.02, 5.58, 4.04], [0.81, 3.1, 6.06], [0.81, 0.61, 8.09], [2.39, 4.32, 10.06], [2.4, 1.82, 12.1], [2.35, 4.36, 14.17], [0.79, 0.62, 16.16], [3.99, 3.1, 18.19], [3.99, 5.58, 20.21], [2.37, 1.86, 22.23], [4.03, 8.05, 2.02], [5.62, 11.78, 4.04], [2.42, 9.29, 6.07], [2.41, 6.81, 8.09], [4.01, 10.53, 10.1], [4.0, 8.07, 12.12], [3.99, 10.54, 14.14], [2.4, 6.82, 16.16], [5.59, 9.3, 18.18], [5.59, 11.78, 20.2], [3.97, 8.06, 22.22], [7.24, 8.06, 2.02], [8.82, 11.77, 4.04], [5.61, 9.29, 6.07], [5.61, 6.81, 8.09], [7.23, 10.53, 10.12], [7.2, 8.05, 12.12], [7.18, 10.53, 14.13], [5.59, 6.82, 16.16], [8.79, 9.3, 18.18], [8.79, 11.78, 20.21], [7.17, 8.06, 22.22], [-0.79, 10.11, 2.02], [-2.38, 12.19, 2.02], [-3.99, 7.63, 4.03], [-2.38, 9.72, 4.06], [-2.39, 11.35, 6.05], [-2.39, 7.23, 6.09], [-2.35, 8.89, 8.04], [-0.8, 10.94, 8.11], [-2.36, 6.36, 10.13], [-2.43, 12.21, 12.12], [-0.84, 10.05, 12.13], [-4.01, 8.58, 14.07], [-2.42, 6.42, 14.14], [-0.83, 10.95, 16.13], [-2.42, 8.88, 16.16], [-2.41, 7.24, 18.16], [-2.41, 11.35, 18.19], [-2.42, 9.72, 20.18], [-4.02, 7.63, 20.21], [-2.42, 12.19, 22.22], [-0.82, 10.11, 22.22], [2.42, 10.11, 2.02], [0.82, 12.19, 2.02], [-0.78, 7.63, 4.03], [0.82, 9.72, 4.06], [0.81, 11.34, 6.06], [0.81, 7.24, 6.08], [0.82, 8.87, 8.08], [2.42, 10.96, 8.1], [0.8, 6.39, 10.12], [-0.79, 8.46, 10.1], [0.81, 12.24, 12.14], [2.39, 10.06, 12.13], [-0.82, 8.48, 14.14], [0.79, 6.4, 14.13], [2.39, 10.96, 16.14], [0.79, 8.87, 16.17], [0.79, 7.24, 18.16], [0.78, 11.35, 18.19], [0.78, 9.72, 20.18], [-0.81, 7.63, 20.21], [0.78, 12.19, 22.22], [2.38, 10.11, 22.22], [4.02, 3.92, 2.02], [2.42, 6.0, 2.02], [0.81, 1.44, 4.03], [2.42, 3.52, 4.06], [2.41, 5.16, 6.05], [2.42, 1.04, 6.09], [2.37, 2.7, 8.04], [4.01, 4.76, 8.08], [2.37, 0.17, 10.13], [0.8, 2.27, 10.1], [2.43, 6.02, 12.12], [0.81, 2.29, 14.14], [2.4, 0.22, 14.14], [3.99, 4.75, 16.13], [2.4, 2.68, 16.16], [2.39, 1.05, 18.16], [2.39, 5.16, 18.19], [2.39, 3.52, 20.18], [0.78, 1.44, 20.21], [2.38, 6.0, 22.22], [3.99, 3.92, 22.22], [5.62, 10.11, 2.02], [4.02, 12.19, 2.02], [2.42, 7.63, 4.03], [4.02, 9.72, 4.06], [4.01, 11.36, 6.07], [4.01, 7.24, 6.08], [4.01, 8.86, 8.08], [5.61, 10.96, 8.1], [4.01, 6.35, 10.16], [2.41, 8.47, 10.11], [4.0, 12.21, 12.13], [5.61, 10.06, 12.13], [2.4, 8.47, 14.14], [4.0, 6.34, 14.1], [5.6, 10.96, 16.14], [3.99, 8.87, 16.17], [3.99, 7.24, 18.16], [3.99, 11.35, 18.19], [3.99, 9.72, 20.19], [2.39, 7.63, 20.21], [3.99, 12.19, 22.22], [5.59, 10.11, 22.22], [8.82, 10.11, 2.02], [7.22, 12.19, 2.02], [5.62, 7.63, 4.03], [7.21, 9.72, 4.06], [7.22, 11.34, 6.06], [7.22, 7.24, 6.08], [7.21, 8.87, 8.08], [8.83, 10.94, 8.11], [7.21, 6.39, 10.13], [5.6, 8.47, 10.11], [7.2, 12.24, 12.14], [8.84, 10.05, 12.13], [5.59, 8.47, 14.14], [7.2, 6.4, 14.13], [8.81, 10.95, 16.13], [7.19, 8.87, 16.17], [7.19, 7.24, 18.16], [7.19, 11.35, 18.19], [7.19, 9.72, 20.18], [5.59, 7.63, 20.21], [7.19, 12.19, 22.22], [8.79, 10.11, 22.22], [-4.0, 8.68, 10.35]], "top_of_the_easiest_route_A": [[-2.4, 10.54, 0.0], [0.8, 10.54, 0.0], [2.4, 4.34, 0.0], [4.0, 10.54, 0.0], [7.2, 10.54, 0.0], [-2.4, 6.36, 0.0], [-4.0, 8.53, 0.0], [0.8, 6.36, 0.0], [-0.8, 8.53, 0.0], [2.4, 0.17, 0.0], [0.8, 2.33, 0.0], [4.0, 6.36, 0.0], [2.4, 8.53, 0.0], [7.2, 6.36, 0.0], [5.6, 8.53, 0.0], [-2.41, 8.06, 2.03], [-0.81, 11.78, 4.05], [-4.01, 9.3, 6.07], [-3.99, 6.82, 8.11], [-2.42, 10.54, 10.1], [-2.38, 8.13, 12.03], [-2.38, 10.55, 14.14], [-4.02, 6.8, 16.18], [-0.79, 9.29, 18.19], [-0.79, 11.77, 20.21], [-2.39, 8.05, 22.23], [0.79, 8.06, 2.03], [2.39, 11.78, 4.05], [-0.81, 9.3, 6.07], [-0.83, 6.82, 8.11], [0.8, 10.54, 10.11], [0.8, 8.05, 12.11], [0.8, 10.53, 14.14], [-0.75, 6.81, 16.2], [2.41, 9.28, 18.18], [2.41, 11.77, 20.2], [0.81, 8.05, 22.23], [2.39, 1.87, 2.03], [3.99, 5.59, 4.04], [0.79, 3.11, 6.07], [0.8, 0.63, 8.1], [2.36, 4.35, 10.11], [2.4, 1.88, 12.12], [2.44, 4.34, 14.15], [0.8, 0.61, 16.16], [4.02, 3.09, 18.18], [4.01, 5.58, 20.21], [2.41, 1.86, 22.23], [3.99, 8.06, 2.03], [5.59, 11.78, 4.05], [2.39, 9.3, 6.08], [2.38, 6.82, 8.09], [4.02, 10.55, 10.14], [4.0, 8.03, 12.12], [3.97, 10.46, 14.06], [2.42, 6.81, 16.16], [5.61, 9.29, 18.17], [5.61, 11.76, 20.21], [4.01, 8.05, 22.23], [7.19, 8.06, 2.03], [8.8, 11.78, 4.04], [5.59, 9.29, 6.06], [5.59, 6.82, 8.09], [7.12, 10.59, 10.11], [7.21, 8.05, 12.11], [7.28, 10.47, 14.16], [5.61, 6.8, 16.17], [8.82, 9.28, 18.19], [8.82, 11.77, 20.21], [7.21, 8.05, 22.23], [-0.81, 10.12, 2.02], [-2.41, 12.19, 2.02], [-4.01, 7.64, 4.03], [-2.41, 9.72, 4.06], [-2.41, 11.36, 6.05], [-2.41, 7.25, 6.08], [-2.42, 8.9, 8.06], [-0.81, 10.97, 8.1], [-4.07, 8.54, 10.09], [-2.4, 12.24, 12.13], [-0.8, 10.07, 12.14], [-3.91, 8.47, 14.15], [-3.74, 6.31, 12.75], [-0.8, 10.94, 16.15], [-2.38, 8.81, 16.15], [-2.39, 7.22, 18.16], [-2.39, 11.34, 18.19], [-2.39, 9.71, 20.19], [-3.99, 7.62, 20.21], [-2.39, 12.19, 22.22], [-0.79, 10.11, 22.22], [2.4, 10.12, 2.02], [0.79, 12.2, 2.02], [-0.81, 7.64, 4.03], [0.79, 9.72, 4.06], [0.8, 11.36, 6.05], [0.79, 7.24, 6.08], [0.8, 8.88, 8.07], [2.4, 10.96, 8.12], [0.78, 6.4, 10.15], [-0.75, 8.54, 10.08], [0.82, 12.25, 12.14], [2.34, 10.05, 12.12], [-0.88, 8.4, 14.12], [0.76, 6.38, 14.16], [2.42, 10.93, 16.14], [0.8, 8.86, 16.16], [0.79, 7.22, 18.15], [0.81, 11.34, 18.19], [0.81, 9.71, 20.18], [-0.79, 7.62, 20.21], [0.81, 12.18, 22.22], [2.41, 10.1, 22.22], [4.0, 3.92, 2.02], [2.4, 6.0, 2.02], [0.79, 1.45, 4.03], [2.39, 3.53, 4.05], [2.39, 5.16, 6.05], [2.39, 1.05, 6.08], [2.39, 2.68, 8.07], [3.99, 4.78, 8.1], [2.4, 0.21, 10.15], [0.8, 2.29, 10.12], [2.39, 6.04, 12.15], [4.01, 3.89, 12.14], [0.81, 2.3, 14.16], [2.35, 0.2, 14.18], [4.02, 4.75, 16.16], [2.42, 2.67, 16.17], [2.43, 1.02, 18.15], [2.41, 5.15, 18.2], [2.41, 3.52, 20.18], [0.81, 1.43, 20.21], [2.41, 5.99, 22.22], [4.01, 3.91, 22.22], [5.6, 10.12, 2.02], [4.0, 12.2, 2.02], [2.39, 7.64, 4.03], [3.99, 9.72, 4.06], [3.99, 11.36, 6.05], [3.99, 7.24, 6.08], [3.99, 8.88, 8.09], [5.59, 10.9, 8.04], [3.99, 6.4, 10.12], [2.39, 8.47, 10.12], [5.69, 10.1, 12.18], [2.38, 8.46, 14.14], [4.01, 6.39, 14.15], [5.62, 11.02, 16.06], [4.02, 8.87, 16.17], [4.01, 7.23, 18.16], [4.02, 11.34, 18.17], [4.01, 9.71, 20.18], [2.41, 7.62, 20.21], [4.01, 12.18, 22.22], [5.61, 10.11, 22.22], [8.8, 10.12, 2.02], [7.2, 12.2, 2.02], [5.59, 7.63, 4.03], [7.2, 9.72, 4.05], [7.2, 11.36, 6.04], [7.2, 7.24, 6.08], [7.2, 8.87, 8.08], [8.79, 10.97, 8.1], [7.2, 6.4, 10.11], [5.6, 8.48, 10.13], [7.12, 12.25, 12.28], [8.82, 10.07, 12.14], [5.62, 8.47, 14.15], [7.21, 6.4, 14.15], [8.82, 10.94, 16.16], [7.21, 8.87, 16.18], [7.21, 7.23, 18.17], [7.2, 11.34, 18.18], [7.21, 9.71, 20.18], [5.61, 7.63, 20.21], [7.21, 12.18, 22.22], [8.81, 10.1, 22.22], [-2.44, 6.37, 10.06]]}, "run_times": ["search for forms and paths on the learned potential PET-MAD, 2 runs (179 atoms): 427 to 1,591 s each on 16 vCPUs (AMD EPYC, Intel Xeon).", "r²SCAN relaxations of forms, paths and saddles in the DFT code, 26 runs (179 atoms): 10 to 214 s each on one H100.", "force constants on the learned potential PET-MAD, from which DFT's optimiser starts, 18 runs (179 atoms): 48 to 409 s each on 8 vCPUs (AMD EPYC, Intel Xeon).", "search for forms and paths on the learned potential PET-MAD, 17 runs (80 to 179 atoms): 3 to 360 s each on 8 vCPUs (AMD EPYC, Intel Xeon).", "r²SCAN single point, with a search for lower electronic states, in the DFT code, 16 runs (179 to 432 atoms): 30 to 69 s each on one H100.", "PBEsol stresses of the perfect crystal, for its lattice, in the DFT code (3 atoms): 20 s on 16 vCPUs (AMD EPYC).", "PBEsol single point, with a search for lower electronic states, in the DFT code, 7 runs (179 to 432 atoms): 17 to 35 s each on one H100.", "RPBE stresses of the perfect crystal, for its lattice, in the DFT code (3 atoms): 19 s on 16 vCPUs (AMD EPYC).", "RPBE single point, with a search for lower electronic states, in the DFT code, 7 runs (179 to 432 atoms): 18 to 32 s each on one H100.", "r²SCAN single point, with a search for lower electronic states, in the DFT code (180 atoms): 566 s on 16 vCPUs (AMD EPYC).", "PBEsol single point, with a search for lower electronic states, in the DFT code (180 atoms): 156 s on 16 vCPUs (AMD EPYC).", "RPBE single point, with a search for lower electronic states, in the DFT code (180 atoms): 185 s on 16 vCPUs (AMD EPYC).", "r²SCAN relaxations of forms, paths and saddles in the DFT code, 4 runs (80 atoms): 75 to 953 s each on 8 vCPUs (Intel Xeon).", "r²SCAN single point, with a search for lower electronic states, in the DFT code, 7 runs (80 to 81 atoms): 231 to 630 s each on 8 vCPUs (AMD EPYC, AMD EPYC 9755, Intel Xeon).", "PBEsol single point, with a search for lower electronic states, in the DFT code, 5 runs (80 to 81 atoms): 78 to 146 s each on 8 vCPUs (AMD EPYC, AMD EPYC 9755, Intel Xeon).", "RPBE single point, with a search for lower electronic states, in the DFT code, 5 runs (80 to 81 atoms): 89 to 196 s each on 8 vCPUs (AMD EPYC, AMD EPYC 9755).", "r²SCAN relaxation (80 atoms): 58 s on 8 vCPUs (AMD EPYC).", "rev-vdW-DF2 stresses of the perfect crystal, for its lattice, in the DFT code (3 atoms): 36 s on 16 vCPUs (Intel Xeon).", "rev-vdW-DF2 single point, with a search for lower electronic states, in the DFT code, 2 runs (80 to 81 atoms): 112 to 144 s each on 8 vCPUs (AMD EPYC, Intel Xeon).", "r²SCAN relaxation (431 atoms): 15 s on one H100.", "rev-vdW-DF2 single point, with a search for lower electronic states, in the DFT code, 2 runs (431 to 432 atoms): 26 to 34 s each on one H100."]}